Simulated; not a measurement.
{"formula": "KNiAu3(CN)6", "space_group": "P312", "property": "relaxed structure and formation energy", "method": {"name": "r²SCAN", "program": "dft", "known_error": "On compounds other than oxides and halides in our tests, it missed measured formation enthalpies by 0.06 eV per atom and volumes by 1.6% on average. Its competing phases and elements may have used any of our builds. Put on one zero, their energies agreed within 0.13 meV per atom in nine of ten, but about one magnetic run in fifty ended in another state."}, "notes": ["A learned potential took the relaxation's first steps, and DFT finished it. No distortion of lower symmetry was looked for, except any that an order of spins or orbitals brings, so the crystal may be unstable against one.", "The values with spin–orbit coupling rest on a further run, with no atom moved and the spins started along c. All the others leave it out.", "The hull is built from a list of measured and predicted phases of these elements, in the same method. Most of those were relaxed by a learned potential and then loosely by DFT, which in a few left the potential's cell as it was.", "In our tests the cohesive energies of 22 transition metals missed by 0.4 eV per atom on average, and a compound carries its elements' errors in proportion.", "Our list of phases has no other structure of this formula, so none was compared.", "With spin–orbit coupling a gap in r²SCAN is usually too narrow, so it needn't be nearer the real one than the gap without.", "r²SCAN can choose the wrong magnetic order, or give one to a crystal that really has none."], "caution": "Some of these results are doubtful; see the notes after them.", "values": {"formation_energy_eV_per_atom": 0.131, "energy_above_hull_meV_per_atom": 228, "cohesive_energy_eV_per_atom": 5.17, "band_gap_eV": 2.25, "gap_is_direct": true, "least_direct_gap_eV": 2.25, "density_g_per_cm3": 4.55, "volume_Å3_per_atom": 18.15, "magnetic_order": "ferromagnetic", "kind_of_order_is_decided_in_this_method": false, "net_moment_μB_per_formula_unit": 2.0, "formation_energy_with_spin_orbit_eV_per_atom": 0.133, "band_gap_with_spin_orbit_eV": 1.97, "dimensions_of_bonding": 3, "is_polar": false, "nearest_neighbours_Å": {"C–N": 1.16, "Au–C": 1.98, "Ni–N": 2.06, "K–N": 2.93}, "neighbours": {"K": "6 N at 2.93 Å and 6 C at 3.16 Å", "Ni": "6 N at 2.06 Å [NiN₆ octahedron]", "Au": "2 C at 1.98 Å (179° apart)", "C": "1 N at 1.16 Å, 1 Au at 1.98 Å (N–C–Au 178°) and 1 K at 3.16 Å", "N": "1 C at 1.16 Å, 1 Ni at 2.06 Å (C–N–Ni 163°) and 1 K at 2.93 Å"}, "shortest_distances_of_other_pairs_Å": {"Au–Au": 3.32, "K–Ni": 3.93}, "lowest_mixture_of_other_formulas": [{"formula": "KC2N3", "space_group": "P2_1/c", "share_of_atoms": 0.353, "formation_energy_eV_per_atom": -0.256, "structure_is_from": "the Materials Project"}, {"formula": "C", "share_of_atoms": 0.235}, {"formula": "N2", "space_group": "Pa-3", "share_of_atoms": 0.157, "formation_energy_eV_per_atom": -0.016, "structure_is_from": "the Materials Project"}, {"formula": "Au", "share_of_atoms": 0.157}, {"formula": "Ni3AuN", "space_group": "Pm-3m", "share_of_atoms": 0.098, "formation_energy_eV_per_atom": -0.044, "structure_is_by_analogy": true}], "energy_above_that_mixture_meV_per_atom": 228}, "structure": {"cell": {"a": 6.815, "c": 7.671}, "sites": [["K", "1a", 0, 0, 0], ["Ni", "1c", "1/3", "2/3", 0], ["Au", "3k", 0.8289, 0.1711, 0.5], ["C", "6l", 0.3398, 0.0093, 0.2853], ["N", "6l", 0.0923, 0.4267, 0.1623]], "relaxed_in": "r²SCAN", "before_relaxation": {"source": "a calculated one from the Materials Project", "space_group": "P312", "cell": {"a": 7.007, "c": 7.594}, "sites": [["K", "1a", 0, 0, 0], ["Ni", "1c", "1/3", "2/3", 0], ["Au", "3k", 0.8279, 0.1721, 0.5], ["C", "6l", 0.3404, 0.0063, 0.2854], ["N", "6l", 0.0978, 0.4316, 0.1623]]}}, "notes_on_the_results": {"notes": ["Another state ties with parallel spins, which are shown by convention.", "The lowest orders that were compared lie within 1 meV per magnetic atom of each other, so in this method the crystal would order only below about 10 K, if at all, unless other pairs of spins couple more strongly.", "The formation energy is relative to bcc K, ferromagnetic fcc Ni, fcc Au, graphite and N₂ molecules.", "The relaxed crystal is itself among the listed phases, one from the Materials Project, and the Materials Project or the COD lists a sample in its space group.", "The magnetic order is undecided, since the lowest states are too close to rank with confidence.", "The gap depends on the order: in r²SCAN and on the same k-points, another state, with opposed spins and no net moment, has a gap that is 0.09 eV wider.", "The band gap is direct, at Γ. Both edges of the gap belong to the majority spin.", "Without a U, the gap in r²SCAN of a compound with moments on an open d shell can be several times too narrow."]}, "run_times": {"relaxation_and_ground_state": ["r²SCAN single point, 4 runs (17 atoms): from 10 s (48 k-points, light settings) to 18 s (4×4×4 k-mesh, spin-polarised, light settings) on 4 vCPUs (AMD EPYC), summing to 60 s.", "r²SCAN single point, 5 runs (spin-polarised): from 14 s (17 atoms, 150 k-points) to 34 s (34 atoms, 75 k-points) on 16 vCPUs (AMD EPYC), summing to 1.8 min.", "r²SCAN relaxation (17 atoms, 48 k-points, spin-polarised, 6 steps): 16 s on 16 vCPUs (AMD EPYC).", "r²SCAN single point with band energies, 2 runs (17 atoms, 150 k-points, spin-polarised): 14 s (bands at 3 k-points) and 20 s (bands at 33 k-points) on 16 vCPUs (AMD EPYC).", "r²SCAN single point with band energies (17 atoms, 3×3×3 k-mesh, bands at 7 k-points, spin-polarised): 19 s on 4 vCPUs (AMD EPYC).", "r²SCAN+SOC single point with band energies, 2 runs (17 atoms, 3×3×3 k-mesh): 17 s (bands at 7 k-points) and 21 s (with a search for the band edges over many further k-points) on 16 vCPUs (AMD EPYC).", "Together these used 58 vCPU-minutes."]}}